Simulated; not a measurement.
{"formula": "Y3MgC", "space_group": "Pm-3m", "property": "orbital make-up of the electronic states", "method": {"name": "r²SCAN, with Löwdin's projections of the states", "program": "our DFT code", "known_error": "In our tests on 61 crystals, our DFT code and VASP agreed within 0.05 eV on a centre and 1 point on a share nine times in ten, but another choice of orbitals often changes a share by 10 to 60% of itself, and typically moves a centre by 0.1 eV, or by 0.3 for an early metal's d and 0.7 for a metal's p."}, "notes": ["Our DFT code projects the states on free atoms' orbitals, made orthogonal by Löwdin's method, and our own script averages over energy, so counts and shares are approximate.", "A shell's centre is the mean energy of the middle 80% of its filled states, over all its element's atoms, and its marks are the means around their 10% and 90% points. Its count includes its share of the bonds, so a formally empty shell has one too.", "Energies are from the Fermi level, and states are counted down to −17 eV. A shell may have gaps between its marks, so its centre is a mean and needn't be a level. Weight in a distant band can pull a mark far out, and the centre too.", "Densities of states are of both spins, and are converged to about 5%, except beside narrow peaks and in dips. Those at the Fermi level are averaged over about 0.1 eV, so beside a steep edge they take in its tail.", "The rest of the states lies in shells that aren't named, such as most elements' outer s, or in no orbital, as between the atoms. Most metals' empty p shells aren't projected on, so their neighbours' counts and shares take in part of that weight.", "The d shell of Y is wide enough to take in part of the neighbours' states, so its weight in the filled states and at the Fermi level can be too high.", "The remaining notes are on the crystal's structure and ground state.", "r²SCAN can give a metal moments that are too large, or that the real one lacks, and can choose the wrong order."], "values": {"filled_shells": {"Y 4d": {"electrons_per_atom": 2.1, "centre_eV": -1.39, "lower_mark_eV": null, "upper_mark_eV": -0.3}, "C 2p": {"electrons_per_atom": 3.4, "centre_eV": -1.91, "lower_mark_eV": -3.2, "upper_mark_eV": -0.9}}, "states_at_the_fermi_level_per_eV_per_atom": 0.41, "mean_states_per_eV_per_atom_in_ranges_from_the_fermi_level": {"−1.5 to 0 eV": 0.84, "−0.3 to 0 eV": 0.58, "0 to 0.3 eV": 0.67, "0 to 1.5 eV": 0.55}, "shares_at_the_fermi_level_percent": {"Y 4d": 74, "C 2p": 2, "the rest": 24}, "states_at_the_fermi_level_per_eV_per_atom_of_its_element": {"Y 4d": 0.5, "C 2p": 0.048}}, "structure": {"cell": {"a": 4.99}, "sites": [["Y", "3c", 0, 0.5, 0.5], ["Mg", "1a", 0, 0, 0], ["C", "1b", 0.5, 0.5, 0.5]], "relaxed_in": "r²SCAN", "starting_structure": "a calculated one, made by putting other elements into a structure from the Materials Project or the Crystallography Open Database and relaxing it with the learned potential PET-OMat"}, "ground_state": {"method": "r²SCAN", "program": "our DFT code", "energy_above_hull_meV_per_atom": 0, "magnetic_order": "ferromagnetic"}, "notes_on_the_results": {"notes": ["Part of Y 4d lies far down, among the s bands, which pull its lower mark down to −4.8 eV, so that isn't given as a value.", "Within 1.5 eV of the Fermi level the density of states, per eV and atom and averaged over about 0.1 eV, is highest (1.53) at −0.35 eV. It stays above half of that from −0.83 to −0.23 eV. Within 1.5 eV of the Fermi level it is lowest (0.36) at −0.05 eV."]}, "run_times": {"this_property": ["Our DFT code, r²SCAN single point with density of states (5 atoms, 7×7×7 k-mesh, 13×13×13 k-mesh for the density of states, spin-polarised): 25 s on 4 vCPUs (AMD EPYC)."]}}